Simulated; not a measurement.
{"formula": "Tl4HgF4", "space_group": "I4/m", "property": "band gap", "method": {"name": "HSE06, without phonons or spin–orbit coupling, but for the values that name the coupling", "program": "dft", "known_error": "In our tests on 150 semiconductors to which it gave 1 to 4 eV, HSE06 missed the measured gap by 0.3 eV on average, and was up to about 1 eV too narrow in ionic ones."}, "notes": ["The change that spin–orbit coupling makes to the gap is from HSE06 made self-consistent with it.", "In our tests on five halides of Tl or Pb, HSE06's gap with the coupling was 0.4 to 1.0 eV narrower than the measured one.", "Coordinates of k are in the reciprocal axes of the conventional cell."], "caution": "The crystal's structure or ground state is in some doubt; see the notes after the results.", "structure": {"cell": {"a": 8.8, "c": 5.115}, "sites": [["Tl", "8h", 0.2124, 0.4043, 0], ["Hg", "2a", 0, 0, 0], ["F", "8h", 0.0641, 0.6459, 0]], "relaxed_in": "r²SCAN+rVV10", "starting_structure": "a calculated one from the Alexandria database"}, "values": {"band_gap_eV": 2.46, "gap_type": "indirect", "valence_top_at": "zone-boundary point k = (0.5, 0.5, 0)", "conduction_bottom_at": "zone-boundary point k = (0.5, 0, 0.5)", "least_direct_gap_eV": 3.18, "least_direct_gap_at": "zone-boundary point k = (0.5, 0, 0.5)", "band_gap_with_spin_orbit_eV": 2.34, "least_direct_gap_with_spin_orbit_eV": 3.07}, "ground_state": {"method": "r²SCAN+rVV10", "program": "dft", "energy_above_hull_meV_per_atom": 51, "band_gap_eV": 2.19, "band_gap_with_spin_orbit_eV": 2.06, "magnetic_order": "none"}, "notes_on_the_results": {"notes": ["The remaining notes are on the crystal's structure and ground state.", "The crystal's relaxation moved far from the starting structure.", "The crystal's strongest bonds, judged by their lengths, formed chains before its relaxation, and now form a three-dimensional network."]}, "run_times": {"this_property": ["HSE06 single point with band energies (9 atoms, 45 k-points, bands at 3 k-points): 17 s on 16 vCPUs (Intel Xeon).", "HSE06 single point (9 atoms, 24 k-points): 4 s on 16 vCPUs (AMD EPYC).", "HSE06+SOC single point (9 atoms, 24 k-points): 43 s on 16 vCPUs (Intel Xeon).", "Together these used 17 vCPU-minutes."]}}